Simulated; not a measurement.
{"conductor": "ScAl (CsCl type)", "space_group": "Pm-3m (221)", "shape": "a free-standing (110) film", "atoms_in_the_bare_cut's_repeat": "Al8Sc8", "nominal_thickness_nm_at_r²SCAN's_lattice": 1.91, "series": ["The (110) films of ScAl (CsCl type)", "Conductors' bare films of about 1.8 nm in thickness"], "about": "The ballistic conductance counts the channels that are open along the current, with the atoms at rest. It's the most that this perfect periodic structure could pass, with ideal contacts, and isn't a resistivity: a real line conducts far less once it's longer than a mean free path, and roughness can scatter its surface's states most.", "method": "Plane-wave PAW DFT in VASP, in r²SCAN, PBEsol and RPBE, at 450 eV, with the datasets Al and Sc_sv, about 15 Å of vacuum and no dipole correction. The structure is r²SCAN's, and in PBEsol and RPBE it's scaled evenly to that method's own bulk volume, without being relaxed again. The self-consistent run, which gives the work function, has a Gaussian smearing of 0.06 eV, and k-points that span 60 Å or more. In its fixed potential we took the bands and their slopes at 1068 k-points in r²SCAN, on a mesh that is 3 times as fine near the Fermi level. Our own script then continued each level linearly across its cell of that mesh, found the chemical potential at 300 K, and averaged the number of open channels over the electrons' energies. The bulk's values are calculated likewise, along the same direction. The nominal thickness is that of a layer that holds the conductor's atoms at the bulk's mean volume for an atom. The excess energy is at 0 K, over as much of the bulk crystal as its atoms make. 1 fΩ m² is 10⁻¹⁵ Ω m², and one quantum is 77.5 µS.", "structure_found_by": "It's a flat cut through the crystal. It keeps r²SCAN's bulk lattice along its plane, in the shortest repeat. PBEsol relaxed all its atoms, both as cut and from a shaken start with no symmetry. The shaken one ended no lower, to within 6 meV, so r²SCAN then relaxed the other. Longer repeats and other packings weren't searched, so it needn't be the lowest form, and a real film might reconstruct or break up. r²SCAN's relaxation has 0.1 eV of smearing, and k-points that span 40 Å or more. With those it also tried a start with parallel moments and one with mixed signs. No moment of 0.1 μB stayed that lowers the cell by 3 meV, so the final runs start with no spin.", "tests": "Our sums gave free electrons' exact conductance within 1% in one, two and three dimensions, but they can miscount at a node or a small gap, usually upwards, unless the mesh there is very fine. Several metals' bulk conductances are within about 1% of those that a second code, our DFT code, gave by another method, and CoSi's and CuAl2's within 3%. A finer mesh moved most tested bulks' by at most about 1%. In seven films, of Cu, Ru, Mo, NiAl, MoP, CoSi and NbAs, a cutoff of 600 eV, 5 Å more vacuum, denser k-points or a finer mesh for the bands moved r²SCAN's conductance by at most 1.1%, its excess energy by 0.4% and its work function by 0.03 eV (0.7%). ", "lab_check": "The conductance hasn't been checked against measurements. The work functions missed our check, on 24 clean faces of ten elements, in films of 1.5 nm or more, against Derry, Kern and Worth's recommended values (as arXiv:1902.07811 quotes them). On average r²SCAN's were 0.28 eV (5.9%) off, PBEsol's 0.20 eV (4.2%) and RPBE's 0.41 eV (8.7%), mostly too low, where our mark was 5%. Their changes between faces were 38 to 43% off, against a mark of 35%, though about 89% had the right sign.", "results": {"r²SCAN": {"ballistic_conductance_along": {"[001]": {"in_quanta_of_2e2_over_h_per_nm_of_width": 9.74, "per_area_of_the_cross_section_per_fOhm_m2": 0.396, "the_bulk's_per_fOhm_m2": 0.379, "over_the_bulk's": 1.04, "quanta_with_the_chemical_potential_shifted_by_eV": {"-0.2": 8.5, "-0.1": 9.08, "+0.1": 9.67, "+0.2": 9.92}, "conductivity_over_the_bulk's_if_all_states_had_one_lifetime": 0.902}, "[1-10]": {"in_quanta_of_2e2_over_h_per_nm_of_width": 9.65, "per_area_of_the_cross_section_per_fOhm_m2": 0.392, "the_bulk's_per_fOhm_m2": 0.387, "over_the_bulk's": 1.01, "quanta_with_the_chemical_potential_shifted_by_eV": {"-0.2": 8.8, "-0.1": 9.29, "+0.1": 9.33, "+0.2": 10.1}, "conductivity_over_the_bulk's_if_all_states_had_one_lifetime": 0.766}}, "density_of_states_at_the_chemical_potential_per_eV_and_atom_of_the_conductor": 0.493, "the_bulk's_density_of_states": 0.358, "work_function_eV": 3.61, "excess_energy_eV_per_atom": 0.171, "excess_energy_per_nominal_surface_J_m2": 1.36}, "PBEsol": {"lengths_scaled_by": 0.992, "ballistic_conductance_along": {"[001]": {"in_quanta_of_2e2_over_h_per_nm_of_width": 9.55, "per_area_of_the_cross_section_per_fOhm_m2": 0.391, "the_bulk's_per_fOhm_m2": 0.372, "over_the_bulk's": 1.05, "quanta_with_the_chemical_potential_shifted_by_eV": {"-0.2": 8.53, "-0.1": 9.09, "+0.1": 9.82, "+0.2": 10.2}, "conductivity_over_the_bulk's_if_all_states_had_one_lifetime": 0.918}, "[1-10]": {"in_quanta_of_2e2_over_h_per_nm_of_width": 9.38, "per_area_of_the_cross_section_per_fOhm_m2": 0.384, "the_bulk's_per_fOhm_m2": 0.381, "over_the_bulk's": 1.01, "quanta_with_the_chemical_potential_shifted_by_eV": {"-0.2": 8.73, "-0.1": 9.2, "+0.1": 9.15, "+0.2": 10.3}, "conductivity_over_the_bulk's_if_all_states_had_one_lifetime": 0.758}}, "density_of_states_at_the_chemical_potential_per_eV_and_atom_of_the_conductor": 0.537, "the_bulk's_density_of_states": 0.38, "work_function_eV": 3.66, "excess_energy_eV_per_atom": 0.178, "excess_energy_per_nominal_surface_J_m2": 1.44}, "RPBE": {"lengths_scaled_by": 1.011, "ballistic_conductance_along": {"[001]": {"in_quanta_of_2e2_over_h_per_nm_of_width": 9.89, "per_area_of_the_cross_section_per_fOhm_m2": 0.397, "the_bulk's_per_fOhm_m2": 0.379, "over_the_bulk's": 1.05, "quanta_with_the_chemical_potential_shifted_by_eV": {"-0.2": 8.65, "-0.1": 9.18, "+0.1": 9.82, "+0.2": 10.3}, "conductivity_over_the_bulk's_if_all_states_had_one_lifetime": 0.901}, "[1-10]": {"in_quanta_of_2e2_over_h_per_nm_of_width": 9.64, "per_area_of_the_cross_section_per_fOhm_m2": 0.387, "the_bulk's_per_fOhm_m2": 0.388, "over_the_bulk's": 0.998, "quanta_with_the_chemical_potential_shifted_by_eV": {"-0.2": 8.83, "-0.1": 9.28, "+0.1": 9.17, "+0.2": 10.6}, "conductivity_over_the_bulk's_if_all_states_had_one_lifetime": 0.728}}, "density_of_states_at_the_chemical_potential_per_eV_and_atom_of_the_conductor": 0.569, "the_bulk's_density_of_states": 0.407, "work_function_eV": 3.47, "excess_energy_eV_per_atom": 0.148, "excess_energy_per_nominal_surface_J_m2": 1.15}}, "agreement_on_the_conductance_per_area": {"[001]": {"range_across_methods_as_percent_of_their_mean": 2, "it_is": "above the bulk's in every method"}, "[1-10]": {"range_across_methods_as_percent_of_their_mean": 2, "it_is": "within 3% of the bulk's in at least one method"}}, "inside_the_film": {"about": "In r²SCAN. The shares of the conductance along [001] weigh each state by its projections on the atoms' spheres, which favour d orbitals.", "layers": 8, "spacings_of_the_top_layers_in_the_bulk_and_here_A": [[2.385, 2.4], [2.385, 2.446], [2.385, 2.367]], "percent_of_the_conductance_by_layer_from_the_top": [["AlSc", 15.0], ["AlSc", 14.8], ["AlSc", 11.2], ["AlSc", 8.9], ["AlSc", 8.9], ["AlSc", 11.2], ["AlSc", 14.8], ["AlSc", 15.0]]}, "structure_in_r²SCAN": {"repeat_A": [[3.3735, 0.0, 0.0], [0.0, 4.7708, 0.0]], "currents'_directions": {"[001]": [1.0, 0.0, 0.0], "[1-10]": [0.0, 1.0, 0.0]}, "atoms_A": [["Al", 3.373, 0.0, 7.582], ["Sc", 1.687, 2.385, 7.266], ["Al", 3.373, 2.385, 9.663], ["Sc", 1.687, 0.0, 9.986], ["Al", 3.373, 0.0, 12.385], ["Sc", 1.687, 2.385, 12.156], ["Al", 3.373, 2.385, 14.539], ["Sc", 1.687, 0.0, 14.735], ["Al", 3.373, 0.0, 17.161], ["Sc", 1.687, 2.385, 16.965], ["Al", 3.373, 2.385, 19.315], ["Sc", 1.687, 0.0, 19.544], ["Al", 3.373, 0.0, 22.037], ["Sc", 1.687, 2.385, 21.714], ["Al", 3.373, 2.385, 24.118], ["Sc", 1.687, 0.0, 24.434]]}, "run_times": ["r²SCAN relaxation of a bulk crystal, in VASP, 2 runs (2 atoms): 13 to 19 s each on 16 vCPUs (AMD EPYC, Intel Xeon).", "r²SCAN bands of a bulk crystal, in VASP (2 atoms): 175 s on 16 vCPUs (Intel Xeon).", "PBEsol relaxation of a bulk crystal, in VASP, 2 runs (2 atoms): 6 to 12 s each on 16 vCPUs (AMD EPYC, Intel Xeon).", "PBEsol bands of a bulk crystal, in VASP (2 atoms): 83 s on 16 vCPUs (AMD EPYC).", "RPBE relaxation of a bulk crystal, in VASP, 2 runs (2 atoms): 6 to 14 s each on 16 vCPUs (AMD EPYC, Intel Xeon).", "RPBE bands of a bulk crystal, in VASP (2 atoms): 83 s on 16 vCPUs (Intel Xeon).", "PBEsol relaxation of a film, in VASP, 2 runs (16 atoms): 794 to 1,172 s each on 16 vCPUs (AMD EPYC, Intel Xeon).", "r²SCAN relaxation of a film, in VASP (16 atoms): 1,474 s on 16 vCPUs (AMD EPYC).", "r²SCAN single point of a film, in VASP, 2 runs (16 atoms): 1,166 to 2,047 s each on 16 vCPUs (AMD EPYC).", "r²SCAN bands of a film, in VASP (16 atoms): 18,725 s on 16 vCPUs (AMD EPYC).", "r²SCAN single point of a bulk crystal, in VASP (2 atoms): 79 s on 16 vCPUs (Intel Xeon).", "PBEsol bands of a film, in VASP (16 atoms): 7,062 s on 16 vCPUs (AMD EPYC).", "PBEsol single point of a bulk crystal, in VASP (2 atoms): 34 s on 16 vCPUs (AMD EPYC).", "RPBE bands of a film, in VASP (16 atoms): 9,945 s on 16 vCPUs (Intel Xeon).", "RPBE single point of a bulk crystal, in VASP (2 atoms): 24 s on 16 vCPUs (AMD EPYC)."]}